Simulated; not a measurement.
{"material": "LuAuIn", "space_group": "P-62m (189)", "method": "Plane-wave PAW DFT in our DFT code, on a perfect, fully ordered crystal, which may really be disordered, or stable only at another pressure or temperature. The main method, r²SCAN, relaxed it at 0 K within its space group, and searched its primitive cell for a lower electronic or magnetic state. Its Fermi surface is in r²SCAN, PBEsol, LAK (the meta-GGA of Lebeda, Aschebrock and Kümmel), HSE06 and r²SCAN with spin–orbit coupling, all from that structure and any moments, with no further search. Spin–orbit coupling is left out unless it's named. The interpolated bands were cut into sheets at a row of energies, for a thermal mean at 295 K, and Chambers's formula was summed over the electrons' semiclassical orbits on them, without magnetic breakdown. Except in any section on phonons, the scattering isn't calculated. Every state is assumed to have either the same mean free path λ or the same relaxation time, whose size then cancels from the weak-field Hall coefficient.", "definitions": "The Hall tensor R is that of E = (R B) × J, and is negative for electrons. Its mean is a third of its trace. The Hall density is 1/|eR|, from that mean, and counts the carriers only for a single round pocket. ρλ is the resistivity times an equal path, and its mean is that of the mean conductivity. The Hall mobility is the size of the mean R over the mean resistivity, so in an anisotropic metal it mixes directions. It's left out where the anisotropy is extreme, or puts it above the mobility for every choice of axes. The ballistic conductance is per area of the named plane. x lies along a, y in the plane of a and b, and z at right angles to both.", "tests": "Our tests, as shares of a Hall tensor's largest component (or of 0.5e-10 m³/C, if that is more), for assumed scattering: in the main method, finer meshes and sheets moved about 4,000 metals' tensors at 0 K by a median 0.3%, about one in 100 by over 10%, and the worst by 56%. Our own sum over the triangles stands in for the orbits where the usual sheets failed, where ρλ differs over tenfold between directions, or where the tensors at 0 and 295 K lie very far apart. In PBEsol, VASP with BoltzTraP2 repeated 131 cells of up to 8 atoms within a median 2.5% for equal paths and 5% for equal times, though a tenth were over about 20% off, and the worst 73%. The finer settings moved the mean transverse magnetoresistance at 100 T nm by a median 0.3% of itself and up to 20%, where it's over 0.001%. HSE06's k-mesh is twice as coarse as the others', and neither it nor the phonons' meshes were tested.", "lab_check": "Our Hall coefficients missed their lab check, which was fixed beforehand for equal paths. In 15 nonmagnetic compounds at room temperature, two of them silicides and none an aluminide, the main method's differed from the measured ones by a median 59%, with one sign wrong, and 5 of 14 elements' signs were wrong too. For equal times the compounds' differed by 57%, with no sign wrong. With the phonons' own scattering they differed by 39%, with no sign wrong, in the 14 that gave a value. Most of the measurements are of films or were read off figures, and three doubtful ones were left out. Other studies of three of our worst misses, which we looked for only afterwards, differ from those used by up to tenfold and lie nearer to ours, so these figures may overstate our errors up to twofold.", "series": ["Crystals in P-62m with 1+2 Au, 3 In and 3 X in the primitive cell: Hall coefficients", "Crystals in P-62m with 3 In, 3 Lu and 1+2 X in the primitive cell: Hall coefficients"], "doubts": ["Some of these results are doubtful; see the notes after them."], "with_the_phonons'_scattering": "Its phonons weren't calculated, so its stability is unchecked too.", "Hall_coefficient_at_295_K_for_assumed_scattering_1e-10_m3_C": {"r²SCAN": {"equal_mean_free_paths": {"field along a": 2.74, "field along c": 51.1, "mean": 18.9}, "equal_relaxation_times": {"field along a": 3.05, "field along c": 77.0, "mean": 27.7}}, "PBEsol": {"equal_mean_free_paths": {"field along a": 2.67, "field along c": 47.7, "mean": 17.7}, "equal_relaxation_times": {"field along a": 3.22, "field along c": 72.4, "mean": 26.3}}, "LAK": {"equal_mean_free_paths": {"field along a": 2.75, "field along c": 52.9, "mean": 19.5}, "equal_relaxation_times": {"field along a": 2.89, "field along c": 78.1, "mean": 28.0}}, "HSE06": {"equal_mean_free_paths": {"field along a": 2.77, "field along c": 56.0, "mean": 20.5}, "equal_relaxation_times": {"field along a": 2.71, "field along c": 78.7, "mean": 28.1}}, "r²SCAN with spin–orbit coupling": {"equal_mean_free_paths": {"field along a": 2.67, "field along c": 58.1, "mean": 21.1}, "equal_relaxation_times": {"field along a": 1.5, "field along c": 52.1, "mean": 18.4}}}, "its_mean_for_equal_paths": {"sign": "All 5 methods with a value have it positive, though they share that assumption.", "range_across_methods_1e-10_m3_C": 3.4, "as_percent_of_their_mean_size": 17.0}, "from_that_mean": {"r²SCAN": {"sign": "as of holes", "Hall_density_1e22_per_cm3": 0.331, "Hall_density_per_atom": 0.0721, "Hall_mobility_for_each_nm_of_path_cm2_V_s": 7.86}, "PBEsol": {"sign": "as of holes", "Hall_density_1e22_per_cm3": 0.353, "Hall_density_per_atom": 0.0769, "Hall_mobility_for_each_nm_of_path_cm2_V_s": 7.42}, "LAK": {"sign": "as of holes", "Hall_density_1e22_per_cm3": 0.32, "Hall_density_per_atom": 0.0698, "Hall_mobility_for_each_nm_of_path_cm2_V_s": 8.09}, "HSE06": {"sign": "as of holes", "Hall_density_1e22_per_cm3": 0.304, "Hall_density_per_atom": 0.0663, "Hall_mobility_for_each_nm_of_path_cm2_V_s": 8.41}, "r²SCAN with spin–orbit coupling": {"sign": "as of holes", "Hall_density_1e22_per_cm3": 0.295, "Hall_density_per_atom": 0.0643}}, "by_band_in_r²SCAN_for_equal_paths": {"about": "The bands near the Fermi level, upwards in energy, but for those with next to no part. Two that a screw axis sticks together on a face of the zone count as one.", "bands": [{"percent_of_the_conductivity": 3.9, "part_of_the_mean_Hall_coefficient_1e-10_m3_C": 5.56}, {"percent_of_the_conductivity": 17.3, "part_of_the_mean_Hall_coefficient_1e-10_m3_C": 10.6}, {"percent_of_the_conductivity": 27.8, "part_of_the_mean_Hall_coefficient_1e-10_m3_C": 2.35}, {"percent_of_the_conductivity": 25.6, "part_of_the_mean_Hall_coefficient_1e-10_m3_C": 0.545}, {"percent_of_the_conductivity": 25.4, "part_of_the_mean_Hall_coefficient_1e-10_m3_C": -0.2}]}, "magnetoresistance": {"about": "The rise of the resistivity in a field, in % and to no finer than 0.001, for equal paths. It depends only on the field times the path. A mean is over fields and currents along x, y and z. These values have no lab check.", "transverse_mean": {"r²SCAN": {"100 T nm": 1.4, "1000 T nm": 33.0}, "PBEsol": {"100 T nm": 1.4, "1000 T nm": 34.0}, "LAK": {"100 T nm": 1.5, "1000 T nm": 34.0}, "HSE06": {"100 T nm": 1.5, "1000 T nm": 34.0}, "r²SCAN with spin–orbit coupling": {"100 T nm": 1.6, "1000 T nm": 35.0}}, "longitudinal_mean": {"r²SCAN": {"100 T nm": 0.7, "1000 T nm": 13.0}, "PBEsol": {"100 T nm": 0.68, "1000 T nm": 13.0}, "LAK": {"100 T nm": 0.8, "1000 T nm": 13.0}, "HSE06": {"100 T nm": 0.77, "1000 T nm": 13.0}, "r²SCAN with spin–orbit coupling": {"100 T nm": 0.53, "1000 T nm": 13.0}}, "in_r²SCAN_at_100_T_nm": {"field along x": {"current along x": 1.1, "current along y": 2.9, "current along z": 0.44}, "field along y": {"current along x": 2.9, "current along y": 1.0, "current along z": 0.43}, "field along z": {"current along x": 0.86, "current along y": 0.86, "current along z": 0.013}}}, "Fermi_surface": {"r²SCAN": {"rho_lambda_1e-16_ohm_m2": {"along a": 64.0, "along c": 10.7, "mean": 24.0}, "mean_speed_1e5_m_s": 6.83, "ballistic_conductance_1e15_S_m2": {"(0001)": 0.499, "(10-10)": 0.149, "(11-20)": 0.144, "(10-11)": 0.458}}, "PBEsol": {"rho_lambda_1e-16_ohm_m2": {"along a": 61.1, "along c": 10.7, "mean": 23.8}, "mean_speed_1e5_m_s": 6.26, "ballistic_conductance_1e15_S_m2": {"(0001)": 0.5, "(10-10)": 0.156, "(11-20)": 0.152, "(10-11)": 0.459}}, "LAK": {"rho_lambda_1e-16_ohm_m2": {"along a": 64.9, "along c": 10.7, "mean": 24.1}, "mean_speed_1e5_m_s": 7.07, "ballistic_conductance_1e15_S_m2": {"(0001)": 0.498, "(10-10)": 0.145, "(11-20)": 0.141, "(10-11)": 0.458}}, "HSE06": {"rho_lambda_1e-16_ohm_m2": {"along a": 67.4, "along c": 10.7, "mean": 24.4}, "mean_speed_1e5_m_s": 7.84, "ballistic_conductance_1e15_S_m2": {"(0001)": 0.496, "(10-10)": 0.141, "(11-20)": 0.137, "(10-11)": 0.454}}, "r²SCAN with spin–orbit coupling": {"rho_lambda_1e-16_ohm_m2": {"along a": 75.0, "along c": 10.8, "mean": 25.2}, "mean_speed_1e5_m_s": 6.5, "ballistic_conductance_1e15_S_m2": {"(0001)": 0.492, "(10-10)": 0.133, "(11-20)": 0.13, "(10-11)": 0.445}}}, "at_0_K": {"Hall_coefficient_1e-10_m3_C": {"r²SCAN": {"equal_mean_free_paths": {"field along a": 2.74, "field along c": 51.0, "mean": 18.8}, "equal_relaxation_times": {"field along a": 3.05, "field along c": 77.8, "mean": 28.0}}}, "largest_change_of_a_component_with_finer_meshes_and_sheets_in_r²SCAN": {"equal_mean_free_paths": {"1e-10_m3_C": 0.14, "percent_of_the_largest_component": 0.3}, "equal_relaxation_times": {"1e-10_m3_C": 0.15, "percent_of_the_largest_component": 0.2}}}, "copper_calculated_likewise": {"Hall_coefficient_at_295_K_1e-10_m3_C": {"with_the_phonons'_scattering": {"r²SCAN": -0.399, "PBEsol": -0.389, "RPBE": -0.477}, "equal_mean_free_paths": {"r²SCAN": -0.357, "PBEsol": -0.358, "LAK": -0.35, "HSE06": -0.375}, "equal_relaxation_times": {"r²SCAN": -0.452, "PBEsol": -0.453, "LAK": -0.444, "HSE06": -0.472}}, "transverse_magnetoresistance_at_100_T_nm_percent": {"r²SCAN": 0.027, "PBEsol": 0.027, "LAK": 0.027, "HSE06": 0.028}}, "structure_in_r²SCAN": {"conventional_cell": {"lengths_A": [7.6721, 7.6721, 3.8464], "angles_deg": [90.0, 90.0, 120.0]}, "primitive_vectors_A": [[7.6721, 0.0, 0.0], [-3.8361, 6.6443, 0.0], [0.0, 0.0, 3.8464]], "fractional_sites": [["Lu", 0.4015, 0.0, 0.0], ["Lu", 0.0, 0.4015, 0.0], ["Lu", 0.5985, 0.5985, 0.0], ["Au", 0.0, 0.0, 0.0], ["Au", 0.3333, 0.6667, 0.5], ["Au", 0.6667, 0.3333, 0.5], ["In", 0.7348, 0.0, 0.5], ["In", 0.0, 0.7348, 0.5], ["In", 0.2652, 0.2652, 0.5]]}, "notes_on_the_results": {"doubts": ["In HSE06 the program warned of a possible lower state, with a gap or unpaired spins, though true metals can get that warning too. None was searched for.", "In r²SCAN its ρλ differs 6-fold between directions, so a polycrystal's Hall coefficient can lie far from this mean."]}, "run_times": ["r²SCAN relaxation of the crystal, with a search for lower electronic states, in our DFT code (9 atoms): 239 s on 32 vCPUs (Intel Xeon).", "r²SCAN Fermi sheets at 295 K, with their orbits in a magnetic field, in our DFT code (9 atoms): 159 s on 16 vCPUs (AMD EPYC).", "r²SCAN Fermi sheets at 0 K, with their orbits in a magnetic field, in our DFT code, 2 runs (9 atoms): 52 to 69 s each on 16 vCPUs (AMD EPYC, Intel Xeon).", "PBEsol Fermi sheets at 295 K, with their orbits in a magnetic field, in our DFT code (9 atoms): 104 s on 16 vCPUs (Intel Xeon).", "LAK Fermi sheets at 295 K, with their orbits in a magnetic field, in our DFT code (9 atoms): 108 s on 16 vCPUs (Intel Xeon).", "HSE06 Fermi sheets at 295 K, with their orbits in a magnetic field, in our DFT code (9 atoms): 299 s on 16 vCPUs (Intel Xeon).", "r²SCAN with spin–orbit coupling Fermi sheets at 295 K, with their orbits in a magnetic field, in our DFT code (9 atoms): 197 s on 16 vCPUs (Intel Xeon)."]}